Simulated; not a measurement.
{"material": "amorphous SiO₂/largely crystalline HfO₂ with an oxide layer of 50% Ta and 50% Y", "family": "dipole layers between amorphous silica and largely crystalline hafnia", "design": {"dopant": "Y", "codopant": "Ta", "share": 50}, "added_cations_1e14_per_cm2": {"Ta": 3.63, "Y": 3.63}, "method": "Learned potentials made this structure. NEP89 quenched the two films, and PET-MAD relaxed them, and then, with every mass set to 25 u, melted the middle of the stack at 5000 K, held it at 3200 K for 4.5 ps, cooled it to 1400 K in 9 ps and then to 100 K, and relaxed it. r²SCAN at 500 eV (PAW, Γ point, dipole correction) then relaxed it for up to 12 steps, towards 0.12 eV/Å. Atoms tagged 0 stayed where the potentials put them, and those tagged 2 moved as one body. The undoped stacks' and crystalline oxides' values were calculated beforehand in the DFT code, with the same PAW files. A threshold shift is the vacuum step of a blank, which is the same stack with a layer of HfO₂, less this stack's.", "check_against_measurements": "This method missed its check: for six elements, differences between mean shifts were 0.32 V off, where 0.25 was allowed and predicting no change gives 0.44. That supports a large change's direction, and not its size. The other quantities are unchecked. Measured with Y alone, in other stacks: −0.14 V for 0.1 nm of its oxide, and −0.22 V for 0.7 nm (Zheng et al., IEEE Transactions on Electron Devices, 2022).", "limits": "There is no silicon channel, gate metal or fixed charge, and the layer was put at the interface by hand. The potentials have no explicit long-range electrostatics. PET-MAD's energies favour large dipoles more than r²SCAN's do, so it probably exaggerates differences between layers. The slab's free faces can set its gap. The melt's height is fixed by an assumed volume for each oxide, which the added thickness mostly repeats.", "note": "This is one small glass. Its step scatters from glass to glass by 0.6 to 1.2 V, depending on the layer, so only the mean of many is a prediction. A state's shares are as the DFT code divides it among the atoms, and another division would give other shares.", "zero_of_the_shifts": "The blank only adds HfO₂ to HfO₂, which should shift nothing, yet its vacuum step lies 0.26 ± 0.05 V from that of the stack with no layer, for an unknown cause. So the zero of these shifts is unsure by about that much, and those from the blank were mostly more negative than the measured ones. This layer's mean shift is negative from the blank and positive from the stack with no layer, so the calculation doesn't show which way it moves a threshold.", "threshold_shift_of_all_cells_V": {"mean": -0.255, "standard_error": 0.076, "cells": 125, "mean_from_the_stack_with_no_layer": 0.014}, "r2SCAN": {"vacuum_step_hafnia_less_silica_eV": -1.554, "slab_gap_eV": 3.542, "highest_filled_state_shares": {"O": 0.95, "Si": 0.03, "Hf": 0.0, "Ta": 0.0, "Y": 0.01}, "lowest_empty_state_shares": {"O": 0.38, "Si": 0.01, "Hf": 0.08, "Ta": 0.52, "Y": 0.0}, "threshold_shift_V": -0.286, "largest_force_left_eV_per_angstrom": 0.114, "dopants": {"Ta": {"effective_coordination_number": 4.73, "oxygen_bond_angstrom": 1.928, "share_of_its_oxygens_on_Si": 0.47, "share_of_its_oxygens_on_Hf": 0.42}, "Y": {"effective_coordination_number": 5.37, "oxygen_bond_angstrom": 2.277, "share_of_its_oxygens_on_Si": 0.47, "share_of_its_oxygens_on_Hf": 0.37}}, "Si_O_Si_bridges": 36, "oxygens_on_one_Si": 24, "O_O_bonds": 0}, "structure_from_the_learned_potentials": {"cell_angstrom": [10.5, 10.5, 30.0], "elements": "O Si O Si O O Si Si O Si O Si O O O O Si O O O O Si Si O O O Si O O O O O Si O O O O Si O O O O Si O O Si Si Si O O O Si O O Si O O O O O O Si Si O O O O O Si Si Si Si O Hf O O Hf O O O Hf Hf O O O Hf O Hf O Hf O O Hf O O O O Hf O O O O O Hf Hf O O Hf Hf O O Hf Hf O Hf O O Hf O O O O O O O O Hf O Hf O Hf O O O O O O Hf O O O Hf Hf Hf O Ta Y O Ta Y O O O O O O O O O O O Ta O Y O Y O Ta", "tags": "001110000111110001010111100110010101011101101011111100110110000000000011112222222112121111212222121111112121222222222121111222211122121211112111111111111111111111111111", "positions_angstrom": [[10.264, 2.8, 5.695], [2.263, 7.018, 7.239], [1.472, 9.874, 13.716], [5.43, 9.194, 12.661], [2.919, 6.992, 11.643], [3.798, 2.827, 8.484], [10.419, 5.594, 7.735], [8.931, 3.667, 6.204], [3.517, 6.931, 6.236], [5.152, 3.897, 13.715], [6.087, 9.471, 11.18], [4.133, 2.421, 10.043], [9.931, 3.495, 15.082], [5.617, 3.069, 10.306], [2.628, 7.058, 8.82], [5.298, 7.05, 8.06], [6.586, 6.3, 8.652], [5.848, 7.785, 13.337], [7.691, 7.498, 8.717], [0.326, 7.406, 12.9], [1.378, 5.684, 7.056], [9.496, 1.507, 11.503], [4.098, 10.081, 16.733], [9.132, 2.371, 10.163], [0.265, 0.547, 11.072], [4.754, 1.205, 6.543], [3.985, 2.627, 6.88], [4.076, 8.745, 9.928], [7.355, 0.264, 18.205], [5.816, 10.239, 8.514], [1.142, 0.468, 6.325], [2.592, 1.154, 18.866], [9.658, 3.0, 8.765], [3.914, 4.994, 10.324], [2.437, 2.69, 6.332], [10.108, 0.878, 14.825], [10.167, 6.987, 8.511], [10.028, 6.146, 12.225], [3.027, 2.649, 11.241], [3.795, 9.389, 12.667], [7.506, 3.908, 5.418], [1.574, 8.76, 10.83], [5.13, 9.95, 9.97], [3.308, 9.922, 7.635], [8.387, 0.644, 12.271], [5.055, 7.336, 6.473], [0.419, 9.723, 10.173], [9.073, 7.513, 9.593], [6.482, 5.679, 10.128], [5.996, 10.388, 13.59], [9.475, 9.022, 10.018], [0.128, 2.311, 14.117], [1.452, 8.335, 6.731], [1.031, 9.946, 8.732], [2.836, 7.808, 10.228], [4.317, 0.802, 10.344], [5.306, 8.948, 6.249], [9.97, 2.547, 12.665], [9.117, 6.635, 10.954], [5.923, 6.235, 5.607], [10.247, 4.506, 8.917], [1.723, 9.815, 7.31], [6.281, 4.722, 6.179], [6.855, 5.044, 7.668], [4.933, 3.802, 6.251], [8.547, 2.899, 7.586], [9.44, 5.187, 6.514], [0.447, 2.175, 8.18], [0.943, 2.064, 6.61], [4.836, 10.209, 7.208], [7.584, 9.957, 19.64], [5.409, 4.638, 10.733], [6.579, 4.158, 14.562], [2.372, 6.375, 20.324], [0.621, 6.587, 24.519], [0.616, 9.029, 24.581], [9.37, 2.641, 24.158], [2.367, 6.636, 22.56], [4.116, 6.586, 24.518], [2.368, 1.389, 22.576], [2.367, 7.882, 24.15], [6.402, 7.911, 15.216], [1.71, 2.37, 14.039], [9.367, 9.361, 22.767], [5.225, 9.239, 15.981], [5.87, 2.641, 24.158], [3.82, 0.194, 20.97], [5.573, 7.08, 20.49], [5.55, 4.678, 12.345], [4.01, 2.548, 18.039], [5.864, 6.64, 22.56], [7.808, 6.291, 15.839], [0.62, 5.224, 23.042], [2.368, 4.107, 22.761], [7.618, 9.029, 24.582], [0.618, 3.786, 24.577], [9.191, 9.793, 19.652], [9.368, 7.885, 24.151], [3.473, 9.218, 17.936], [3.829, 7.974, 20.362], [9.983, 4.935, 18.575], [6.309, 2.842, 18.527], [4.375, 2.759, 20.117], [9.644, 4.017, 20.326], [4.118, 10.475, 23.058], [1.096, 0.163, 20.719], [9.37, 6.637, 22.564], [2.683, 9.556, 19.714], [7.619, 10.477, 23.061], [5.869, 4.111, 22.763], [7.619, 1.344, 24.535], [2.368, 2.639, 24.159], [0.618, 10.476, 23.059], [9.372, 4.107, 22.759], [7.621, 5.223, 23.04], [0.621, 1.342, 24.535], [4.116, 9.027, 24.579], [10.352, 0.857, 19.247], [4.119, 1.341, 24.534], [2.815, 10.477, 15.765], [4.145, 5.514, 20.938], [2.209, 3.305, 17.276], [0.656, 2.658, 20.144], [5.869, 9.365, 22.771], [7.622, 3.786, 24.573], [5.868, 1.393, 22.576], [5.867, 7.883, 24.15], [2.375, 6.036, 18.352], [0.358, 3.83, 17.076], [4.648, 4.146, 16.993], [4.118, 5.223, 23.042], [2.367, 9.362, 22.768], [7.636, 4.231, 20.955], [9.369, 1.388, 22.578], [4.739, 1.013, 17.13], [7.616, 6.588, 24.513], [1.299, 8.015, 19.689], [2.581, 1.929, 20.673], [8.585, 2.287, 19.624], [6.234, 5.951, 19.041], [4.117, 3.784, 24.575], [7.817, 0.306, 14.183], [6.297, 5.167, 17.296], [6.561, 2.523, 20.575], [0.556, 8.382, 16.013], [0.933, 10.12, 15.743], [3.206, 1.122, 13.014], [0.591, 10.467, 17.579], [2.074, 8.172, 13.123], [0.482, 7.05, 17.805], [4.841, 2.35, 13.585], [8.956, 5.548, 13.366], [0.791, 5.548, 16.229], [0.705, 5.252, 20.944], [9.727, 2.079, 17.488], [5.28, 6.526, 16.259], [7.488, 1.57, 15.721], [8.033, 9.074, 14.994], [0.603, 5.04, 11.867], [7.168, 0.516, 20.822], [6.759, 8.596, 19.886], [8.307, 4.744, 14.923], [2.714, 7.263, 14.526], [2.667, 4.718, 12.068], [7.985, 3.985, 16.832], [3.134, 5.592, 16.108], [3.799, 4.667, 14.183], [7.798, 2.0, 17.497]]}, "structure_after_r2SCAN": {"cell_angstrom": [10.5, 10.5, 30.0], "elements": "O Si O Si O O Si Si O Si O Si O O O O Si O O O O Si Si O O O Si O O O O O Si O O O O Si O O O O Si O O Si Si Si O O O Si O O Si O O O O O O Si Si O O O O O Si Si Si Si O Hf O O Hf O O O Hf Hf O O O Hf O Hf O Hf O O Hf O O O O Hf O O O O O Hf Hf O O Hf Hf O O Hf Hf O Hf O O Hf O O O O O O O O Hf O Hf O Hf O O O O O O Hf O O O Hf Hf Hf O Ta Y O Ta Y O O O O O O O O O O O Ta O Y O Y O Ta", "tags": "001110000111110001010111100110010101011101101011111100110110000000000011112222222112121111212222121111112121222222222121111222211122121211112111111111111111111111111111", "positions_angstrom": [[10.264, 2.8, 5.695], [2.263, 7.018, 7.239], [1.561, 10.132, 13.639], [5.517, 9.368, 12.632], [2.965, 7.089, 11.68], [3.798, 2.827, 8.484], [10.419, 5.594, 7.735], [8.931, 3.667, 6.204], [3.517, 6.931, 6.236], [5.231, 4.148, 13.795], [6.149, 9.57, 11.142], [4.153, 2.449, 10.047], [10.079, 3.862, 14.974], [5.631, 3.111, 10.297], [2.628, 7.058, 8.82], [5.298, 7.05, 8.06], [6.586, 6.3, 8.652], [5.975, 8.0, 13.358], [7.691, 7.498, 8.717], [0.39, 7.611, 12.888], [1.378, 5.684, 7.056], [9.575, 1.606, 11.498], [4.279, 10.571, 16.592], [9.12, 2.396, 10.155], [0.292, 0.602, 11.054], [4.754, 1.205, 6.543], [3.985, 2.627, 6.88], [4.115, 8.752, 9.93], [7.523, 0.748, 18.126], [5.816, 10.239, 8.514], [1.142, 0.468, 6.325], [2.765, 1.713, 18.771], [9.658, 3.0, 8.765], [3.944, 5.067, 10.355], [2.437, 2.69, 6.332], [10.212, 1.21, 14.788], [10.167, 6.987, 8.511], [10.119, 6.342, 12.202], [3.131, 2.71, 11.313], [3.883, 9.546, 12.637], [7.506, 3.908, 5.418], [1.607, 8.815, 10.81], [5.135, 9.985, 9.961], [3.308, 9.922, 7.635], [8.457, 0.804, 12.305], [5.055, 7.336, 6.473], [0.428, 9.767, 10.172], [9.082, 7.567, 9.563], [6.515, 5.696, 10.129], [6.052, 10.622, 13.512], [9.481, 9.079, 9.991], [0.229, 2.624, 14.048], [1.452, 8.335, 6.731], [1.031, 9.946, 8.732], [2.863, 7.829, 10.222], [4.318, 0.834, 10.312], [5.306, 8.948, 6.249], [10.077, 2.718, 12.579], [9.176, 6.731, 10.938], [5.923, 6.235, 5.607], [10.247, 4.506, 8.917], [1.723, 9.815, 7.31], [6.281, 4.722, 6.179], [6.855, 5.044, 7.668], [4.933, 3.802, 6.251], [8.547, 2.899, 7.586], [9.44, 5.187, 6.514], [0.447, 2.175, 8.18], [0.943, 2.064, 6.61], [4.836, 10.209, 7.208], [7.83, 10.502, 19.568], [5.435, 4.673, 10.739], [6.644, 4.542, 14.614], [2.594, 6.967, 20.23], [0.852, 7.239, 24.419], [0.847, 9.68, 24.481], [9.601, 3.292, 24.058], [2.598, 7.288, 22.46], [4.347, 7.238, 24.418], [2.599, 2.04, 22.476], [2.598, 8.534, 24.05], [6.55, 8.282, 15.207], [1.816, 2.668, 13.985], [9.598, 10.013, 22.667], [5.428, 9.696, 15.926], [6.101, 3.292, 24.058], [4.038, 0.797, 20.865], [5.797, 7.652, 20.388], [5.625, 4.732, 12.339], [4.191, 3.036, 17.913], [6.095, 7.292, 22.46], [7.928, 6.673, 15.784], [0.851, 5.875, 22.942], [2.599, 4.758, 22.661], [7.85, 9.681, 24.482], [0.849, 4.437, 24.477], [9.437, 10.373, 19.54], [9.598, 8.536, 24.051], [3.642, 9.783, 17.831], [4.068, 8.562, 20.23], [10.178, 5.423, 18.485], [6.512, 3.327, 18.426], [4.574, 3.335, 19.992], [9.871, 4.56, 20.255], [4.349, 11.127, 22.958], [1.323, 0.75, 20.651], [9.602, 7.288, 22.464], [2.893, 10.124, 19.616], [7.85, 11.128, 22.961], [6.1, 4.763, 22.663], [7.85, 1.995, 24.435], [2.599, 3.29, 24.059], [0.849, 11.127, 22.959], [9.603, 4.758, 22.659], [7.852, 5.875, 22.94], [0.852, 1.993, 24.435], [4.347, 9.679, 24.479], [10.617, 1.405, 19.124], [4.35, 1.993, 24.434], [3.026, 10.881, 15.546], [4.37, 6.114, 20.845], [2.386, 3.821, 17.135], [0.877, 3.227, 20.025], [6.1, 10.017, 22.671], [7.852, 4.437, 24.473], [6.1, 2.044, 22.476], [6.098, 8.535, 24.05], [2.547, 6.543, 18.283], [0.515, 4.3, 16.968], [4.838, 4.641, 16.955], [4.349, 5.874, 22.942], [2.598, 10.013, 22.668], [7.861, 4.763, 20.857], [9.6, 2.039, 22.478], [4.892, 1.525, 16.955], [7.847, 7.24, 24.413], [1.517, 8.583, 19.591], [2.802, 2.514, 20.569], [8.804, 2.83, 19.499], [6.495, 6.497, 18.973], [4.348, 4.436, 24.475], [7.838, 0.645, 14.186], [6.492, 5.636, 17.267], [6.787, 3.076, 20.464], [0.655, 8.822, 16.002], [1.097, 10.523, 15.646], [3.385, 1.285, 13.166], [0.889, 10.97, 17.48], [2.143, 8.398, 13.078], [0.624, 7.505, 17.774], [4.945, 2.591, 13.822], [9.0, 5.814, 13.31], [0.915, 6.013, 16.148], [0.916, 5.854, 20.839], [9.935, 2.51, 17.37], [5.414, 6.997, 16.3], [7.651, 2.048, 15.635], [8.168, 9.465, 15.026], [0.686, 5.214, 11.908], [7.406, 1.073, 20.74], [7.049, 9.126, 19.843], [8.399, 5.085, 14.894], [2.808, 7.598, 14.528], [2.729, 4.793, 12.124], [8.222, 4.438, 16.817], [3.281, 6.011, 16.088], [3.894, 4.975, 14.194], [8.003, 2.466, 17.416]]}, "run_times": ["melt and quench of 2 cells with the learned potential PET-MAD, 64 runs (168 atoms): 2,266 to 6,217 s each on 4 vCPUs (AMD EPYC, Intel Xeon).", "r²SCAN relaxation, 128 runs (168 atoms): 132 to 744 s each on 16 vCPUs (AMD EPYC, Intel Xeon).", "HSE06 single point, 4 runs (168 atoms): 416 to 631 s each on 16 vCPUs (AMD EPYC)."]}